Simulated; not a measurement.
{"formula": "TaMo5", "space_group": "Cmmm", "property": "electric field gradients and quadrupole couplings", "method": {"name": "r²SCAN", "program": "dft", "known_error": "In our tests on 74 crystals, 83 quadrupole couplings of various elements lay typically 10% from the measured ones, and within 25% four times in five, though small ones can be far off."}, "notes": ["The gradients are for atoms at rest. Vzz is the tensor's principal value of largest size. A coupling is the size of eQVzz/h, for the isotope's tabulated quadrupole moment Q (Stone, IAEA, INDC(NDS)-0833, 2021). A site's number counts its element's sites in the structure's order.", "Spin–orbit coupling is left out, which can move the gradients at and beside Ta. In our tests it moved some heavy elements' by next to nothing, and Bi's in Bi₂Se₃ by over half."], "caution": "Some of these results are doubtful; see the notes after them.", "values": {"sites": {"Ta": {"Vzz_1e21_V_per_m2": -3.27, "asymmetry": 0.05, "isotope": "181Ta", "quadrupole_coupling_size_MHz": 251, "highest_NQR_line_MHz": 53.7}, "Mo1": {"Vzz_1e21_V_per_m2": -0.86, "asymmetry": 0.54, "Vzz_axis": "along c", "isotope": "95Mo", "quadrupole_coupling_size_MHz": 0.46, "highest_NQR_line_MHz": 0.131}, "Mo2": {"Vzz_1e21_V_per_m2": 0.85, "asymmetry": 0.02, "Vzz_axis": "along c", "isotope": "95Mo", "quadrupole_coupling_size_MHz": 0.451, "highest_NQR_line_MHz": 0.135}, "Mo3": {"Vzz_1e21_V_per_m2": 0.28, "asymmetry": 0.33, "Vzz_axis": "along c", "isotope": "95Mo", "quadrupole_coupling_size_MHz": 0.15, "highest_NQR_line_MHz": 0.044}}}, "structure": {"cell": {"a": 4.491, "b": 13.456, "c": 3.172}, "sites": [["Ta", "2a", 0, 0, 0], ["Mo", "2c", 0.5, 0, 0.5], ["Mo", "4i", 0, 0.333, 0], ["Mo", "4j", 0, 0.1694, 0.5]], "relaxed_in": "r²SCAN", "starting_structure": "a calculated one from the Alexandria database"}, "ground_state": {"method": "r²SCAN", "program": "dft", "energy_above_hull_meV_per_atom": 6, "magnetic_order": "none"}, "notes_on_the_results": {"notes": ["At Mo1, a coarser mesh of k-points changes the gradient by 9%.", "At Mo2, a coarser mesh of k-points changes the gradient by 13%.", "At Mo3, a coarser mesh of k-points changes the gradient by 15%.", "By Löwdin's projections, Mo1's d orbitals hold 5.32 electrons, and dxy + dx²−y² − (dxz + dyz)/2 − dz² is −0.01, with z along the axis of Vzz; Mo2's d orbitals hold 5.21 electrons, and dxy + dx²−y² − (dxz + dyz)/2 − dz² is 0.00, with z along the axis of Vzz; Mo3's d orbitals hold 5.27 electrons, and dxy + dx²−y² − (dxz + dyz)/2 − dz² is +0.01, with z along the axis of Vzz. These counts move charge from anions to cations, so they compare only between sites with like neighbours, and to about 0.03 electron. A positive imbalance makes Vzz more positive, but uneven p orbitals, which aren't counted, often outweigh it.", "At Ta, a coarser mesh of k-points may change the gradient by up to a quarter, or by 0.04 × 10²¹ V/m² where it is small."]}, "run_times": {"this_property": ["r²SCAN single point with electric field gradients (6 atoms, 3,888 k-points): 12 s on 16 vCPUs (AMD EPYC).", "r²SCAN single point with electric field gradients (6 atoms, 1,920 k-points): 44 s on 4 vCPUs (Intel Xeon).", "r²SCAN single point (6 atoms, 936 k-points): 26 s on 4 vCPUs (Intel Xeon).", "Together these used 7.9 vCPU-minutes."]}}